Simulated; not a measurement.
{"formula": "Na5BaCl7", "space_group": "Cmcm", "property": "electric field gradients and quadrupole couplings", "method": {"name": "r²SCAN+rVV10", "program": "dft", "known_error": "In our tests on 74 crystals, 83 quadrupole couplings of various elements lay typically 10% from the measured ones, and within 25% four times in five, though small ones can be far off."}, "notes": ["The gradients are for atoms at rest. Vzz is the tensor's principal value of largest size. A coupling is the size of eQVzz/h, for the isotope's tabulated quadrupole moment Q (Stone, IAEA, INDC(NDS)-0833, 2021). A site's number counts its element's sites in the structure's order.", "The remaining notes are on the crystal's structure and ground state.", "The gap of a halide in r²SCAN+rVV10 is typically 25 to 35% too narrow, by our tests."], "caution": "Some of these results are doubtful; see the notes after them.", "values": {"sites": {"Na1": {"Vzz_1e21_V_per_m2": -0.22, "asymmetry": 0.8, "isotope": "23Na", "quadrupole_coupling_size_MHz": 0.565, "highest_NQR_line_MHz": 0.311}, "Na2": {"Vzz_1e21_V_per_m2": -0.52, "asymmetry": 0.39, "isotope": "23Na", "quadrupole_coupling_size_MHz": 1.31, "highest_NQR_line_MHz": 0.67}, "Na3": {"Vzz_1e21_V_per_m2": 0.3, "asymmetry": 1.0, "isotope": "23Na", "quadrupole_coupling_size_MHz": 0.746, "highest_NQR_line_MHz": 0.431}, "Ba": {"Vzz_1e21_V_per_m2": 4.45, "asymmetry": 0.36, "isotope": "137Ba", "quadrupole_coupling_size_MHz": 25.4, "highest_NQR_line_MHz": 13.0}, "Cl1": {"Vzz_1e21_V_per_m2": -1.66, "asymmetry": 0.73, "Vzz_axis": "along a", "isotope": "35Cl", "quadrupole_coupling_size_MHz": 3.28, "highest_NQR_line_MHz": 1.78}, "Cl2": {"Vzz_1e21_V_per_m2": -1.15, "asymmetry": 0.29, "Vzz_axis": "at 47° to its shortest bond (to Na)", "isotope": "35Cl", "quadrupole_coupling_size_MHz": 2.27, "highest_NQR_line_MHz": 1.15}, "Cl3": {"Vzz_1e21_V_per_m2": -3.08, "asymmetry": 0.03, "Vzz_axis": "at 14° to its shortest bond (to Na)", "isotope": "35Cl", "quadrupole_coupling_size_MHz": 6.09, "highest_NQR_line_MHz": 3.05}, "Cl4": {"Vzz_1e21_V_per_m2": -0.76, "asymmetry": 0.88, "Vzz_axis": "at 66° to its shortest bond (to Na)", "isotope": "35Cl", "quadrupole_coupling_size_MHz": 1.5, "highest_NQR_line_MHz": 0.839}}}, "structure": {"cell": {"a": 4.086, "b": 12.941, "c": 23.317}, "sites": [["Na", "4a", 0, 0, 0], ["Na", "8f", 0, 0.2743, 0.0706], ["Na", "8f", 0, 0.4588, 0.6411], ["Ba", "4c", 0, 0.7969, 0.25], ["Cl", "4c", 0, 0.4698, 0.25], ["Cl", "8f", 0, 0.0956, 0.6114], ["Cl", "8f", 0, 0.1806, 0.173], ["Cl", "8f", 0, 0.3654, 0.5347]], "relaxed_in": "r²SCAN+rVV10", "starting_structure": "a calculated one from the Alexandria database"}, "ground_state": {"method": "r²SCAN+rVV10", "program": "dft", "energy_above_hull_meV_per_atom": 25, "magnetic_order": "none"}, "notes_on_the_results": {"notes": ["By Löwdin's projections, Cl1's p orbital along the axis of Vzz holds 1.86 electrons, and the two across it 1.86 each on average; Cl2's p orbital along the axis of Vzz holds 1.92 electrons, and the two across it 1.91 each on average; Cl3's p orbital along the axis of Vzz holds 1.91 electrons, and the two across it 1.86 each on average. These counts move charge from anions to cations, so they compare only between sites with like neighbours, and to about 0.03 electron. In our tests an imbalance of under 0.2 electron followed the gradient poorly.", "Where the asymmetry is near 1, Vzz's sign and axis say little."]}, "run_times": {"this_property": ["r²SCAN+rVV10 single point with electric field gradients (26 atoms, 80 k-points): 11 s on 16 vCPUs (AMD EPYC).", "r²SCAN+rVV10 single point (26 atoms, 80 k-points): 23 s on 16 vCPUs (Intel Xeon).", "Together these used 9.1 vCPU-minutes."]}}